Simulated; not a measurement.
{"formula": "Y3As2Te", "space_group": "P-3m1", "property": "plasma frequency and Fermi velocity", "method": {"name": "r²SCAN+rVV10", "program": "The DFT code and BoltzTraP2 26.3.1", "known_error": "In our tests on 28 metals, its plasma frequencies missed the measured ones by 13% in the median and were mostly too high, most of all in the magnets Fe and FeSn, at 1.7 and 2.6 times the measured."}, "notes": ["BoltzTraP2 interpolated the bands from 1103 irreducible k-points. The sums over the Fermi surface are at 300 K, without spin–orbit coupling. The plasma frequency is Drude's, unscreened. All electrons are taken to have one mean free path λ, which isn't calculated. Correlations that make electrons heavier are left out."], "values": {"plasma_frequency_eV": 3.46, "rms_fermi_velocity_1e5_m_per_s": 7.21, "resistivity_times_mean_free_path_1e-16_ohm_m2": 30.0, "lowest_plasma_frequency_eV": 2.15, "highest_plasma_frequency_eV": 3.95, "resistivity_times_mean_free_path_along_best_axis_1e-16_ohm_m2": 23.1, "resistivity_times_mean_free_path_along_worst_axis_1e-16_ohm_m2": 74.6}, "structure": {"cell": {"a": 4.162, "c": 10.361}, "sites": [["Y", "1a", 0, 0, 0], ["Y", "2d", "1/3", "2/3", 0.3051], ["As", "2d", "1/3", "2/3", 0.8398], ["Te", "1b", 0, 0, 0.5]], "relaxed_in": "r²SCAN+rVV10", "starting_structure": "a calculated one from the Open Quantum Materials Database"}, "ground_state": {"method": "r²SCAN+rVV10", "program": "dft", "energy_above_hull_meV_per_atom": 1, "magnetic_order": "none"}, "notes_on_the_results": {"notes": ["The plasma frequency is 3.95 eV in the ab plane and 2.15 along c, with a root mean square of 3.46. On their own k-mesh, these sums have 0.23 states per eV and atom at the Fermi level.", "The resistivity times λ is 23.1 × 10⁻¹⁶ Ω m² in the ab plane and 74.6 along c, with a harmonic mean of 30.0."]}, "run_times": {"this_property": ["r²SCAN+rVV10 single point with band energies (6 atoms, 400 k-points, bands at 68 k-points): 26 s on 4 vCPUs (Intel Xeon).", "r²SCAN+rVV10 single point with band energies, 6 runs (6 atoms, 400 k-points): from 8 s (bands at 168 k-points) to 13 s (bands at 1,103 k-points) on 16 vCPUs, summing to 65 s.", "BoltzTraP2, band interpolation and Boltzmann transport, 4 runs (6 atoms, 2 bands): from 3 s (68 irreducible k-points) to 9 s (1,103 irreducible k-points) on 4 vCPUs (AMD EPYC), summing to 20 s.", "Together these used 20 vCPU-minutes."]}}